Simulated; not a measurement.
{"formula": "La6Ni2Pd", "space_group": "Immm", "property": "electric field gradients and quadrupole couplings", "method": {"name": "r²SCAN", "program": "our DFT code", "known_error": "In our tests on 74 crystals, 83 quadrupole couplings of various elements lay typically 10% from the measured ones, and within 25% four times in five, though small ones can be far off."}, "notes": ["The gradients are for atoms at rest. Vzz is the tensor's principal value of largest size. A coupling is the size of eQVzz/h, for the isotope's tabulated quadrupole moment Q (Stone, IAEA, INDC(NDS)-0833, 2021). A site's number counts its element's sites in the structure's order."], "caution": "Some of these results are doubtful; see the notes after them.", "values": {"sites": {"La1": {"Vzz_1e21_V_per_m2": -10.3, "asymmetry": 0.47, "Vzz_axis": "towards a neighbouring Pd", "isotope": "139La", "quadrupole_coupling_size_MHz": 51.5, "highest_NQR_line_MHz": 10.8}, "La2": {"Vzz_1e21_V_per_m2": -5.38, "asymmetry": 0.68, "Vzz_axis": "at 23° to its shortest bond (to Ni)", "isotope": "139La", "quadrupole_coupling_size_MHz": 26.8, "highest_NQR_line_MHz": 5.46}, "La3": {"Vzz_1e21_V_per_m2": -3.46, "asymmetry": 0.19, "Vzz_axis": "at 36° to its shortest bond (to Ni)", "isotope": "139La", "quadrupole_coupling_size_MHz": 17.2, "highest_NQR_line_MHz": 3.67}, "Ni1": {"Vzz_1e21_V_per_m2": 8.34, "asymmetry": 0.54, "isotope": "61Ni", "quadrupole_coupling_size_MHz": 32.7, "highest_NQR_line_MHz": 17.1}, "Ni2": {"Vzz_1e21_V_per_m2": -3.73, "asymmetry": 0.87, "isotope": "61Ni", "quadrupole_coupling_size_MHz": 14.6, "highest_NQR_line_MHz": 8.17}, "Pd1": {"Vzz_1e21_V_per_m2": 11.4, "asymmetry": 0.92, "isotope": "105Pd", "quadrupole_coupling_size_MHz": 181, "highest_NQR_line_MHz": 48.6}, "Pd2": {"Vzz_1e21_V_per_m2": -15.1, "asymmetry": 0.4, "isotope": "105Pd", "quadrupole_coupling_size_MHz": 242, "highest_NQR_line_MHz": 70.4}}}, "structure": {"cell": {"a": 9.354, "b": 10.275, "c": 10.492}, "sites": [["La", "8l", 0, 0.2932, 0.1971], ["La", "8m", 0.2209, 0, 0.1651], ["La", "8n", 0.3099, 0.3267, 0], ["Ni", "4g", 0, 0.1256, 0], ["Ni", "4i", 0, 0, 0.3589], ["Pd", "2b", 0, 0.5, 0.5], ["Pd", "2d", 0.5, 0, 0.5]], "relaxed_in": "r²SCAN", "starting_structure": "a calculated one from the Alexandria database"}, "ground_state": {"method": "r²SCAN", "program": "our DFT code", "energy_above_hull_meV_per_atom": 24, "magnetic_order": "none"}, "notes_on_the_results": {"notes": ["The gradient at Pd1 and Pd2 is what is left of large parts that cancel. In our repeats of gradients over 0.3 × 10²¹ V/m² that passed our other checks, our DFT code's and VASP's sizes differed by over a quarter at 3 of 36 sites of Pd and 12 of 55 of Pt.", "The gradient at Ni1 and Ni2 is less sure than the known error says. In our repeats of gradients over 0.3 × 10²¹ V/m² that passed our other checks, our DFT code's and VASP's sizes differed by over a quarter at 17 of 48 sites of Ni and 12 of 44 of Ir, against 4% of all others.", "At Ni1, Ni2, Pd1 and Pd2, a coarser mesh of k-points may change the gradient by up to a quarter, or by 0.04 × 10²¹ V/m² where it is small.", "Where the asymmetry is near 1, Vzz's sign and axis say little."]}, "run_times": {"this_property": ["Our DFT code, r²SCAN single point with electric field gradients, 2 runs (18 atoms): 36 s (192 k-points) and 44 s (384 k-points) on 16 vCPUs (Intel Xeon)."]}}